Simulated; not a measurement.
{"formula": "CaAuAs", "space_group": "P6_3/mmc", "property": "Seebeck coefficient against doping and temperature", "of": {"carriers": "electrons"}, "method": {"name": "Boltzmann equation at a constant relaxation time, on r²SCAN's bands with spin–orbit coupling", "program": "The DFT code and BoltzTraP2 26.3.1", "known_error": "In our tests on six undoped semimetals at 300 K, it had the wrong sign in four, and missed the measured coefficients by 9 to 177 μV/K. In later tests with the DFT code on ScAs and WSi₂, whose bands overlap by over 1 eV, it had the right signs, and missed their small coefficients by up to 7 μV/K. Our only test on a doped crystal whose bands overlap by over 0.1 eV in r²SCAN was Cu₃SbSe₄, which is really a semiconductor, and there it missed measured coefficients by up to 340 μV/K."}, "notes": ["BoltzTraP2 interpolated the bands from 395 k-points that symmetry leaves distinct, and misses further points near the edges by about 3 meV.", "Each mass is that of one parabolic band with as many electrons and the same conductivity or Seebeck coefficient. Those are of the electrons alone, and count the undoped crystal's own among them.", "The values without an axis are for grains of all orientations side by side.", "While one sign of carrier conducts, the coefficient depends on how the relaxation time changes with energy, and not on its length. The second set of values has scattering in proportion to the density of states, which in doped crystals missed measurements by more, nearly always falling short, and sometimes had the wrong sign. Among undoped semimetals it had the measured sign in CoSi, NbP, NbAs, TaAs and ScAs, but on r²SCAN's bands not in Fe₂VAl.", "Doping only moves the Fermi level in the static crystal's bands, which is crude at 10²¹ per cm³. Phonon drag and polarons are left out, and whether the crystal can be so doped or so heated isn't calculated."], "caution": "Some of these results are doubtful; see the notes after them.", "values": {"net_doping_per_cm3": [1e+18, 1e+19, 1e+20, 1e+21], "seebeck_coefficient_microvolt_per_K": {"300 K": [29, 28, -29, -31], "600 K": [17, 14, -23, -56], "900 K": [6, 3, -21, -80]}, "seebeck_coefficient_with_scattering_by_density_of_states_microvolt_per_K": {"300 K": [9, 7, -14, 109], "600 K": [3, 2, -13, 89], "900 K": [3, 3, -2, 60]}, "seebeck_coefficient_by_axis_microvolt_per_K": {"a": {"300 K": [30, 29, -30, -29], "600 K": [16, 14, -24, -50], "900 K": [5, 3, -21, -73]}, "c": {"300 K": [14, 12, 0, -103], "600 K": [25, 24, 11, -177], "900 K": [14, 12, -15, -213]}}, "conductivity_over_relaxation_time_1e18_per_ohm_m_s": {"300 K": [25, 25, 23, 62], "600 K": [28, 28, 28, 61], "900 K": [32, 32, 32, 59]}, "conductivity_over_relaxation_time_by_axis_1e18_per_ohm_m_s": {"a": {"300 K": [36, 35, 33, 89], "600 K": [40, 40, 40, 87], "900 K": [45, 45, 46, 84]}, "c": {"300 K": [3.5, 3.5, 3.5, 6.5], "600 K": [3.8, 3.8, 3.5, 7.8], "900 K": [4.2, 4.2, 4.0, 9.7]}}, "undoped_seebeck_coefficient_microvolt_per_K": {"300 K": 29, "600 K": 17, "900 K": 6}, "undoped_seebeck_coefficient_with_scattering_by_density_of_states_microvolt_per_K": {"300 K": 10, "600 K": 3, "900 K": 3}, "undoped_seebeck_coefficient_by_axis_microvolt_per_K": {"a": {"300 K": 30, "600 K": 17, "900 K": 5}, "c": {"300 K": 14, "600 K": 25, "900 K": 14}}, "undoped_conductivity_over_relaxation_time_1e18_per_ohm_m_s": {"300 K": 25, "600 K": 28, "900 K": 32}, "undoped_conductivity_over_relaxation_time_by_axis_1e18_per_ohm_m_s": {"a": {"300 K": 36, "600 K": 40, "900 K": 45}, "c": {"300 K": 3.6, "600 K": 3.8, "900 K": 4.2}}, "undoped_carriers_of_each_sign_per_cm3": {"300 K": 4.5e+19, "600 K": 6.2e+19, "900 K": 9.2e+19}, "fermi_level_above_the_conduction_band_bottom_eV": {"300 K": [0.23, 0.24, 0.31, 0.61], "600 K": [0.23, 0.24, 0.31, 0.58], "900 K": [0.23, 0.23, 0.29, 0.54]}, "conductivity_mass_in_electron_masses": {"300 K": [0.12, 0.13, 0.14, 0.46], "600 K": [0.14, 0.14, 0.16, 0.46], "900 K": [0.18, 0.18, 0.2, 0.48]}, "seebeck_mass_in_electron_masses": {"300 K": [0.3, 0.31, 0.44, 1.0], "600 K": [0.35, 0.35, 0.39, 0.95], "900 K": [0.4, 0.41, 0.44, 1.0]}, "highest_power_factor_over_relaxation_time_1e10_W_per_m_K2_s": {"300 K": 6.0, "600 K": 19, "900 K": 38}, "doping_at_that_power_factor_per_cm3": {"300 K": 1e+21, "600 K": 1e+21, "900 K": 1e+21}, "seebeck_coefficient_at_that_power_factor_microvolt_per_K": {"300 K": -31, "600 K": -56, "900 K": -80}, "overlap_of_these_bands_eV": 0.29}, "structure": {"cell": {"a": 4.411, "c": 7.968}, "sites": [["Ca", "2a", 0, 0, 0], ["Au", "2c", "1/3", "2/3", 0.25], ["As", "2d", "1/3", "2/3", 0.75]], "relaxed_in": "r²SCAN", "starting_structure": "a calculated one from the Alexandria database"}, "ground_state": {"method": "r²SCAN", "program": "dft", "energy_above_hull_meV_per_atom": 0, "magnetic_order": "none"}, "notes_on_the_results": {"notes": ["The undoped crystal's own electrons and holes change the coefficient by 10 μV/K or more up to 10²⁰ per cm³ at 300 K, up to 10²⁰ at 600 K and up to 10²⁰ at 900 K, and the second set's often at heavier doping and lower temperature too. Those values, of which some even have their sign reversed, hang on the overlap, and on giving electrons and holes the same relaxation time. r²SCAN can close a real gap.", "The bands have an overlap of 0.29 eV, against an overlap of 0.34 eV without spin–orbit coupling. A narrow gap or an overlap can change much with the method, and these results with it.", "Within 0.3 eV of their bottom, the conduction bands have minima at a point near k = (0, 0, 0.46) (2 valleys). Here k is in the reciprocal axes of the conventional cell. Valleys with a barrier of under 15 meV between them count as one.", "If the real crystal has a gap, even HSE06 may leave it too narrow or closed, since the structure was relaxed without one, which can move the bonds that set it.", "The undoped values hang on the overlap, and the coefficient above all on the assumption that electrons and holes have the same relaxation time.", "The highest power factor is sought among the dopings of 10¹⁷ to 10²¹ per cm³ that give the coefficient the carriers' own sign, and leave the Fermi level within 0.5 eV of the overlap. At 300, 600 and 900 K it is still rising at one of those limits. At 300, 600 and 900 K its coefficient is under 100 μV/K in size, so the carriers' own conduction of heat would leave a poor thermoelectric.", "The remaining notes are on the crystal's structure and ground state.", "The crystal's relaxation began in space group P6_3mc with 6 atoms in the primitive cell, and ended within 0.03 Å of the higher symmetry of space group P6_3/mmc."]}, "run_times": {"this_property": ["r²SCAN+SOC single point with band energies, 4 runs (6 atoms, 600 k-points): from 13 s (bands at 62 k-points) to 30 s (bands at 36 k-points) on 16 vCPUs, summing to 84 s.", "BoltzTraP2, band interpolation and Boltzmann transport (6 atoms, 6 bands, 395 irreducible k-points): 33 s on 4 vCPUs (AMD EPYC).", "BoltzTraP2, band interpolation and search for valleys (6 atoms, 6 bands, 395 irreducible k-points): 28 s on 4 vCPUs (AMD EPYC).", "Together these used 26 vCPU-minutes."]}}